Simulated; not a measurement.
{"formula": "C9H11N3O3S2", "space_group": "P-1", "property": "relaxed structure and formation energy", "method": {"name": "r²SCAN+rVV10", "program": "dft", "known_error": "On molecular and organic crystals with hydrogen in our tests, none with a Hubbard U, it put 14 formation energies 0.1 eV per atom below their measured enthalpies, and made volumes 5% too small, on average. Its competing phases and elements may have used any of our builds. Put on one zero, their energies agreed within 0.13 meV per atom in nine of ten, but about one magnetic run in fifty ended in another state."}, "notes": ["The hull is built from a list of measured and predicted phases of these elements, in the same method. Most of those were relaxed by a learned potential and then loosely by DFT, which in a few left the potential's cell as it was.", "The formation energy leaves out zero-point energy, which matters with so much hydrogen, and in our tests those of compounds rich in N–H bonds lay 0.06 to 0.19 eV per atom below their measured enthalpies.", "The cohesive energy is relative to free atoms, and not to free molecules.", "An organic compound can lie far above the hull and still keep, since its bonds change only over high barriers.", "The groups are judged by their atoms' distances, and leave out bonds to metals.", "A label such as C1 counts that element's sites, in the structure's order.", "The formation energy is relative to graphite, H₂ molecules, O₂ molecules, N₂ molecules and orthorhombic S₈.", "Our list of phases has no other structure of this formula, so none was compared.", "In a crystal of molecules, the gap in r²SCAN+rVV10 was typically 35 to 45% narrower than by G₀W₀ in our tests."], "structure": {"cell": {"a": 8.317, "b": 8.3, "c": 8.957, "alpha": 87.09, "beta": 74.63, "gamma": 64.71}, "sites": [["C", "2i", 0.0063, 0.2663, 0.464], ["C", "2i", 0.0167, 0.6905, 0.2863], ["C", "2i", 0.1014, 0.666, 0.1267], ["C", "2i", 0.1607, 0.2775, 0.4845], ["C", "2i", 0.2717, 0.6668, 0.0752], ["C", "2i", 0.2757, 0.7181, 0.3369], ["C", "2i", 0.3589, 0.6926, 0.1812], ["C", "2i", 0.3685, 1.0077, 0.8575], ["C", "2i", 0.4622, 0.0371, 0.2783], ["H", "2i", 0.0306, 0.6484, 0.048], ["H", "2i", 0.2453, 0.4696, 0.6834], ["H", "2i", 0.264, 0.9792, 0.8274], ["H", "2i", 0.3063, 0.1498, 0.8929], ["H", "2i", 0.3387, 0.6486, 0.952], ["H", "2i", 0.3546, 0.6124, 0.6513], ["H", "2i", 0.3339, 0.7424, 0.4233], ["H", "2i", 0.3536, 0.0173, 0.2469], ["H", "2i", 0.4043, 0.9344, 0.9574], ["H", "2i", 0.4934, 0.693, 0.1403], ["H", "2i", 0.493, 0.9628, 0.3793], ["O", "2i", 0.0762, 0.9164, 0.7044], ["O", "2i", 0.0979, 0.2599, 0.1749], ["O", "2i", 0.4754, 0.2974, 0.433], ["N", "2i", 0.1076, 0.7145, 0.3876], ["N", "2i", 0.147, 0.3046, 0.6351], ["N", "2i", 0.2409, 0.5915, 0.7073], ["S", "2i", 0.048, 0.757, 0.7059], ["S", "2i", 0.3593, 0.2729, 0.3405]], "relaxed_in": "r²SCAN+rVV10", "before_relaxation": {"source": "a measured one from the Crystallography Open Database", "space_group": "P-1", "cell": {"a": 8.376, "b": 8.544, "c": 9.108, "alpha": 88.83, "beta": 75.38, "gamma": 65.17}, "sites": [["C", "2i", 0.0075, 0.2671, 0.4645], ["C", "2i", 0.0139, 0.6888, 0.2901], ["C", "2i", 0.098, 0.6638, 0.1326], ["C", "2i", 0.1586, 0.2806, 0.4851], ["C", "2i", 0.2638, 0.6658, 0.0829], ["C", "2i", 0.2709, 0.7193, 0.3387], ["C", "2i", 0.3506, 0.6935, 0.1872], ["C", "2i", 0.374, 0.9961, 0.8519], ["C", "2i", 0.4606, 0.0468, 0.2813], ["H", "2i", 0.0407, 0.646, 0.0636], ["H", "2i", 0.2366, 0.5078, 0.687], ["H", "2i", 0.2862, 0.9691, 0.8213], ["H", "2i", 0.3209, 0.1173, 0.8856], ["H", "2i", 0.3209, 0.6488, 0.979], ["H", "2i", 0.3265, 0.6185, 0.6564], ["H", "2i", 0.3274, 0.7399, 0.407], ["H", "2i", 0.3738, 0.0151, 0.2517], ["H", "2i", 0.4096, 0.9293, 0.9337], ["H", "2i", 0.4646, 0.694, 0.151], ["H", "2i", 0.4966, 0.9806, 0.3646], ["O", "2i", 0.0754, 0.914, 0.7001], ["O", "2i", 0.0949, 0.2537, 0.1808], ["O", "2i", 0.4677, 0.3056, 0.4338], ["N", "2i", 0.1041, 0.7144, 0.3893], ["N", "2i", 0.1466, 0.3084, 0.6339], ["N", "2i", 0.2369, 0.602, 0.7029], ["S", "2i", 0.0475, 0.7603, 0.7026], ["S", "2i", 0.3543, 0.2758, 0.3436]]}}, "values": {"formation_energy_eV_per_atom": -0.204, "energy_above_hull_meV_per_atom": 263, "cohesive_energy_eV_per_atom": 4.64, "band_gap_eV": 3.37, "gap_is_direct": false, "least_direct_gap_eV": 3.44, "density_g_per_cm3": 1.69, "volume_Å3_per_atom": 9.6, "magnetic_order": "none", "covalent_groups_of_non_metals_per_formula_unit": {"C9H11N3O3S2": 1}, "dimensions_of_bonding": 0, "is_polar": false, "nearest_neighbours_Å": {"H–N": 1.03, "C–H": 1.08, "C–N": 1.34, "O–S": 1.44}, "neighbours": {"C1 and C4": "1 N at 1.35 to 1.38 Å, 1 C at 1.39 Å (N–C–C 105 to 112°) and 1 S at 1.74 to 1.79 Å", "C2": "2 N at 1.34 and 1.39 Å and 1 C at 1.40 Å", "C3, C5 and C7": "1 H at 1.08 Å and 2 C at 1.36 to 1.41 Å (C–C–C 119 to 121°)", "C6": "1 H at 1.08 Å, 1 N at 1.36 Å and 1 C at 1.36 Å (N–C–C 118°)", "C8": "3 H at 1.09 Å and 1 C at 1.51 Å", "C9": "2 H at 1.09 Å (110° apart), 1 C at 1.51 Å and 1 S at 1.82 Å (C–C–S 110°)", "H1, H3, H4, H5, H7, H8, H9, H10 and H11": "1 C at 1.08 to 1.09 Å", "H2": "1 N at 1.03 Å, facing 1 N at 1.98 Å (N–H···N 156°)", "H6": "1 N at 1.03 Å, facing 1 O at 1.85 Å (N–H···O 167°)", "O1, O2 and O3": "1 S at 1.44 to 1.51 Å", "N1": "3 C (1 at 1.36, 1 at 1.38 and 1 at 1.39 Å)", "N2": "2 C at 1.34 and 1.35 Å (106° apart)", "N3": "2 H at 1.03 Å (117° apart) and 1 S at 1.61 Å", "S1": "2 O at 1.44 Å (120° apart), 1 N at 1.61 Å and 1 C at 1.74 Å", "S2": "1 O at 1.51 Å and 2 C at 1.79 and 1.82 Å"}, "lowest_mixture_of_other_formulas": [{"formula": "C", "share_of_atoms": 0.304}, {"formula": "(NH4)2SO4", "space_group": "Pna2_1", "share_of_atoms": 0.268, "formation_energy_eV_per_atom": -0.92, "structure_is_from": "the Materials Project"}, {"formula": "NH4CH2O2N", "space_group": "Ibam", "share_of_atoms": 0.196, "formation_energy_eV_per_atom": -0.731, "structure_is_from": "the Materials Project"}, {"formula": "(NH4)2S5", "space_group": "P2_1/c", "share_of_atoms": 0.134, "formation_energy_eV_per_atom": -0.3, "structure_is_from": "the Materials Project"}, {"formula": "(NH4)2S", "space_group": "Fm-3m", "share_of_atoms": 0.098, "formation_energy_eV_per_atom": -0.377, "structure_is_from": "OQMD"}], "energy_above_that_mixture_meV_per_atom": 263}, "measured": ["Measured at an unlisted temperature: a = 8.376 Å, b = 8.544 Å, c = 9.108 Å, α = 88.83°, β = 75.38° and γ = 65.17° (Gong et al., Acta Crystallographica E, 2012; COD 2234610). The relaxed volume is 5.6% smaller. In the measured cell, the relaxed fractional coordinates put every atom but H within 0.10 Å of its measured place, and every H within 0.31 Å. A measured place of H is often rough, above all where it was found with X-rays, which hardly see H and put it too near the atom that it is bonded to."], "notes_on_the_results": {"notes": ["DFT reaches this structure both by itself and after a learned potential has taken the relaxation's first steps. No distortion of lower symmetry was looked for, except any that an order of spins or orbitals brings, so the crystal may be unstable against one.", "Its volume ends 6% smaller than in the measured structure from which it began. The calculation leaves out thermal and zero-point expansion.", "The strongest bonds, judged by their lengths, form separate C₉H₁₁O₃N₃S₂ groups, and the shortest contact between those is H–O at 1.85 Å. Between atoms other than H it is O–N at 2.86 Å.", "No moments survive from a start with parallel spins.", "The band gap is indirect, from the zone-boundary point k = (0, 0, 0.5) to the zone-boundary point k = (0.5, 0.5, 0). The least direct gap lies at the zone-boundary point k = (0, 0, 0.5). Here k is in the reciprocal axes of the conventional cell."]}, "run_times": {"relaxation_and_ground_state": ["The learned potential PET-MAD, first guess at the structure, which DFT may not use (56 atoms): 26 s on 4 vCPUs (Intel Xeon).", "r²SCAN+rVV10 single point, 2 runs (56 atoms, 18 k-points, spin-polarised): 10 to 16 s each on 16 vCPUs (Intel Xeon).", "r²SCAN+rVV10 relaxation, 4 runs (56 atoms): from 19 s (18 k-points, 7 steps) to 38 s (18 k-points, 14 steps) on 16 vCPUs (Intel Xeon), summing to 1.9 min.", "r²SCAN+rVV10 single point with band energies, 2 runs (56 atoms, 3×3×3 k-mesh): 16 s (bands at 29 k-points) and 18 s (bands at 107 k-points) on 16 vCPUs.", "Together these used 48 vCPU-minutes."]}}